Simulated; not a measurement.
{"formula": "Y4NSe2S", "space_group": "P2/m", "property": "plasma frequency and Fermi velocity", "method": {"name": "r²SCAN", "program": "The DFT code and BoltzTraP2 26.3.1", "known_error": "In our tests on 28 metals, its plasma frequencies missed the measured ones by 13% in the median and were mostly too high, most of all in the magnets Fe and FeSn, at 1.7 and 2.6 times the measured."}, "notes": ["BoltzTraP2 interpolated the bands from 882 irreducible k-points. The sums over the Fermi surface are at 300 K, without spin–orbit coupling. The plasma frequency is Drude's, unscreened. All electrons are taken to have one mean free path λ, which isn't calculated. Correlations that make electrons heavier are left out."], "values": {"plasma_frequency_eV": 3.2, "rms_fermi_velocity_1e5_m_per_s": 4.85, "resistivity_times_mean_free_path_1e-16_ohm_m2": 25.1, "lowest_plasma_frequency_eV": 2.31, "highest_plasma_frequency_eV": 3.67, "resistivity_times_mean_free_path_along_best_axis_1e-16_ohm_m2": 20.4, "resistivity_times_mean_free_path_along_worst_axis_1e-16_ohm_m2": 43.0}, "structure": {"cell": {"a": 6.695, "b": 3.817, "c": 6.882, "beta": 108.5}, "sites": [["Y", "2m", 0.235, 0, 0.788], ["Y", "2n", 0.2134, 0.5, 0.2042], ["N", "1a", 0, 0, 0], ["Se", "1f", 0, 0.5, 0.5], ["Se", "1g", 0.5, 0, 0.5], ["S", "1e", 0.5, 0.5, 0]], "relaxed_in": "r²SCAN", "starting_structure": "a calculated one from the Alexandria database"}, "ground_state": {"method": "r²SCAN", "program": "dft", "energy_above_hull_meV_per_atom": 46, "magnetic_order": "none"}, "notes_on_the_results": {"notes": ["The plasma frequency is 3.67 eV at 2° from a, 3.44 along b and 2.31 at 2° from the normal to the ab plane, with a root mean square of 3.20. On their own k-mesh, these sums have 0.35 states per eV and atom at the Fermi level.", "The resistivity times λ is 20.4 × 10⁻¹⁶ Ω m² at 3° from a, 21.1 along b and 43.0 at 3° from the normal to the ab plane, with a harmonic mean of 25.1."]}, "run_times": {"this_property": ["r²SCAN single point with band energies, 5 runs (8 atoms, 250 k-points): from 5 s (bands at 126 k-points) to 14 s (bands at 882 k-points) on 16 vCPUs (AMD EPYC), summing to 54 s.", "BoltzTraP2, band interpolation and Boltzmann transport, 3 runs (8 atoms, 3 bands): from 3 s (126 irreducible k-points) to 5 s (882 irreducible k-points) on 4 vCPUs (Intel Xeon), summing to 11 s.", "Together these used 15 vCPU-minutes."]}}